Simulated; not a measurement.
{"formula": "SrHgNpI6", "space_group": "P312", "property": "magnetic ground state among collinear orders", "method": {"name": "r²SCAN+rVV10", "program": "dft", "known_error": "On compounds of Ce, Yb and the actinides in our tests, it told rightly whether a magnet has a net moment or is an antiferromagnet in 29 of 41, and gave moments to 30 of 43 that have no magnetic order."}, "notes": ["The moments are spins alone, and a site's is that within a sphere whose radius is about 0.4 of its atom's shortest bond.", "The values with spin–orbit coupling rest on a further run, with no atom moved and the spins started along c. All the others leave it out. A small change in an actinide's spin doesn't show that the coupling matters little.", "A partly filled 5f shell has several states in r²SCAN, and a calculation can end in one that is up to 0.1 eV per atom above the lowest, with another gap and another ranking of the magnetic orders.", "The moments on neptunium are the spins alone, without the orbital moment, which opposes the spin and is usually as large or larger. The real moments on neptunium, and their order, may be quite different, or they may vanish.", "r²SCAN puts the filled 5f levels of neptunium too high and the empty ones too low, so the real gap may be much wider than r²SCAN's, as it was by 1.5 to 2 eV in our tests of three dioxides.", "The ground state's band edges weren't searched for again with spin–orbit coupling, so its gap with that may be too wide. The ground state's two gaps alone don't show whether spin–orbit coupling has inverted the bands.", "With spin–orbit coupling a gap in r²SCAN+rVV10 is usually too narrow, unless the bands are inverted, so it needn't be nearer the real one than the gap without."], "caution": "Some of these results are doubtful; see the notes after them.", "values": {"magnetic_order": "antiferromagnetic", "kind_of_order_is_decided_in_this_method": true, "net_moment_μB_per_formula_unit": 0.0, "site_moments_μB": {"Np": [3.31, -3.31], "I": [0.04, -0.04]}, "with_spin_orbit": {"sizes_of_spin_moments_μB": {"Np": 3.11}}, "without_it_on_the_same_k_points": {"sizes_of_spin_moments_μB": {"Np": 3.31}}, "list_of_orders": [{"order": "the ground state's order (spins opposed in all of the Np–Np pairs at 7.40 Å and none at 8.07 Å)", "energy_meV_per_magnetic_atom": -28}, {"order": "spins opposed in all of the Np–Np pairs at 7.40 Å and 1/3 at 8.07 Å", "energy_meV_per_magnetic_atom": -28}, {"order": "spins opposed in all of the Np–Np pairs at 7.40 Å and 2/3 at 8.07 Å", "energy_meV_per_magnetic_atom": -27}, {"order": "spins opposed in none of the Np–Np pairs at 7.40 Å and 2/3 at 8.07 Å", "energy_meV_per_magnetic_atom": -5.0}, {"order": "parallel spins", "energy_meV_per_magnetic_atom": 0}]}, "structure": {"cell": {"a": 8.065, "c": 7.394}, "sites": [["Sr", "1a", 0, 0, 0], ["Hg", "1d", "1/3", "2/3", 0.5], ["Np", "1e", "2/3", "1/3", 0], ["I", "6l", 0.357, 0.0387, 0.7587]], "relaxed_in": "r²SCAN+rVV10", "starting_structure": "a calculated one from the Alexandria database"}, "ground_state": {"method": "r²SCAN+rVV10", "program": "dft", "energy_above_hull_meV_per_atom": 138}, "notes_on_the_results": {"notes": ["By their coarse meshes of k-points, the list's energies can be several meV off.", "The crystal's relaxation moved far from the starting structure.", "The crystal's strongest bonds, judged by their lengths, formed layers before its relaxation, and now form a three-dimensional network.", "Spins are opposed in all of the Np–Np pairs at 7.39 Å and in none at 8.07 Å. The spins form alternating (001) layers, 7.4 Å apart. With its spins parallel, the net moment is 3.00 μB per formula unit, which counts the spin outside the spheres too.", "This is the lowest state found from nine collinear starts. The list's distances and energies, per Np, are from rougher runs with fewer k-points, on the structure relaxed from parallel spins. With the two compared states relaxed and with the full k-points, this state lies 4.1 meV per Np below parallel spins.", "The list's differences are far larger than the final runs', so its states probably have other fillings of the orbitals, and those differences aren't couplings of the spins."]}}